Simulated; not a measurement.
{"formula": "Ba2Au3Ga4Ge", "space_group": "P-4m2", "property": "plasma frequency and Fermi velocity", "method": {"name": "r²SCAN", "program": "The DFT code and BoltzTraP2 26.3.1", "known_error": "In our tests on 28 metals, its plasma frequencies missed the measured ones by 13% in the median and were mostly too high, most of all in the magnets Fe and FeSn, at 1.7 and 2.6 times the measured."}, "notes": ["BoltzTraP2 interpolated the bands from 228 irreducible k-points. The sums over the Fermi surface are at 300 K, without spin–orbit coupling. The plasma frequency is Drude's, unscreened. All electrons are taken to have one mean free path λ, which isn't calculated. Correlations that make electrons heavier are left out."], "values": {"plasma_frequency_eV": 3.86, "rms_fermi_velocity_1e5_m_per_s": 5.07, "resistivity_times_mean_free_path_1e-16_ohm_m2": 18.0, "lowest_plasma_frequency_eV": 2.1, "highest_plasma_frequency_eV": 4.49, "resistivity_times_mean_free_path_along_best_axis_1e-16_ohm_m2": 13.7, "resistivity_times_mean_free_path_along_worst_axis_1e-16_ohm_m2": 49.2}, "structure": {"cell": {"a": 4.618, "c": 10.664}, "sites": [["Ba", "2g", 0, 0.5, 0.2494], ["Au", "1a", 0, 0, 0], ["Au", "2g", 0, 0.5, 0.6233], ["Ga", "1c", 0.5, 0.5, 0.5], ["Ga", "1d", 0, 0, 0.5], ["Ga", "2g", 0, 0.5, 0.8709], ["Ge", "1b", 0.5, 0.5, 0]], "relaxed_in": "r²SCAN", "starting_structure": "a calculated one from the Alexandria database"}, "ground_state": {"method": "r²SCAN", "program": "dft", "energy_above_hull_meV_per_atom": 16, "magnetic_order": "none"}, "notes_on_the_results": {"notes": ["The plasma frequency is 4.49 eV in the ab plane and 2.10 along c, with a root mean square of 3.86. On their own k-mesh, these sums have 0.51 states per eV and atom at the Fermi level.", "The resistivity times λ is 13.7 × 10⁻¹⁶ Ω m² in the ab plane and 49.2 along c, with a harmonic mean of 18.0."]}, "run_times": {"this_property": ["r²SCAN single point with band energies (10 atoms, 196 k-points, bands at 40 k-points): 27 s on 4 vCPUs (AMD EPYC).", "r²SCAN single point with band energies, 4 runs (10 atoms, 196 k-points): from 14 s (bands at 105 k-points) to 41 s (bands at 320 k-points) on 16 vCPUs (AMD EPYC), summing to 1.8 min.", "BoltzTraP2, band interpolation and Boltzmann transport, 3 runs (10 atoms, 5 bands): from 3 s (40 irreducible k-points) to 5 s (228 irreducible k-points) on 4 vCPUs (AMD EPYC), summing to 11 s.", "Together these used 31 vCPU-minutes."]}}